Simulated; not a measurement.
{"series": "Au in conducting carbides, on a non-metal's site", "what_changes": "the host", "about": "These values are gathered from the members' own records, and the series may have further members that aren't given here. A pair of members is compared in the methods that have both. The methods disagree on it if two put it in opposite orders, each by more than any stated margin, and it's otherwise too close to tell if one is within that margin. Signs are counted likewise. A percentage is null where the mean size is within the margin. Agreement between methods doesn't show that they're right.", "quantities": [{"quantity": "the solution energy from the guest's element, with the replaced atom going to its own pure element, in eV", "methods_and_checks": [{"for": ["TiC (C site)", "Ti₂AlC (C site)", "Ti₃SiC₂ (C site)", "Ti₃SiC₂ (Si site)", "V₂AlC (C site)", "ZrC (C site)", "NbC (C site)", "Mo₂C (C site)", "hexagonal MoC (C site)", "HfC (C site)", "TaC (C site)", "Ta₂AlC (C site)", "Ta₂C (C site)", "WC (C site)", "W₂C (C site)"], "about": "Calculated in the DFT code at 0 K, at r²SCAN's structures, which began from a learned potential's search. The other methods are single points. These solution energies haven't been checked against measurements."}, {"for": ["VC (C site)"], "about": "The other methods are single points. These solution energies haven't been checked against measurements."}], "members": [{"member": "TiC (C site)", "r²SCAN": 4.84, "PBEsol": 4.86, "RPBE": 4.61, "optB86b-vdW": 4.8}, {"member": "Ti₂AlC (C site)", "r²SCAN": 6.46, "PBEsol": 6.12, "RPBE": 5.96, "optB86b-vdW": 6.12}, {"member": "Ti₃SiC₂ (C site)", "r²SCAN": 5.77, "PBEsol": 5.6, "RPBE": 5.42, "optB86b-vdW": 5.67}, {"member": "Ti₃SiC₂ (Si site)", "r²SCAN": 0.76, "PBEsol": 1.0, "RPBE": 0.76, "optB86b-vdW": 0.85}, {"member": "VC (C site)"}, {"member": "V₂AlC (C site)", "r²SCAN": 7.3, "PBEsol": 7.17, "RPBE": 6.84, "optB86b-vdW": 7.03}, {"member": "ZrC (C site)", "r²SCAN": 3.69, "PBEsol": 3.72, "RPBE": 3.63, "optB86b-vdW": 3.74}, {"member": "NbC (C site)", "note": "Its own record lists a doubt.", "r²SCAN": 4.32, "PBEsol": 4.3, "RPBE": 4.25, "optB86b-vdW": 4.29}, {"member": "Mo₂C (C site)", "r²SCAN": 6.77, "PBEsol": 6.91, "RPBE": 6.69, "optB86b-vdW": 6.71}, {"member": "hexagonal MoC (C site)", "r²SCAN": 8.6, "PBEsol": 8.52, "RPBE": 8.33, "optB86b-vdW": 8.4}, {"member": "HfC (C site)", "r²SCAN": 4.49, "PBEsol": 4.45, "RPBE": 4.3, "optB86b-vdW": 4.44}, {"member": "TaC (C site)", "r²SCAN": 5.56, "PBEsol": 5.34, "RPBE": 5.39, "optB86b-vdW": 5.35}, {"member": "Ta₂AlC (C site)", "r²SCAN": 8.4, "PBEsol": 8.17, "RPBE": 7.93, "optB86b-vdW": 8.01}, {"member": "Ta₂C (C site)", "r²SCAN": 8.43, "PBEsol": 7.94, "RPBE": 7.92, "optB86b-vdW": 7.95}, {"member": "WC (C site)", "r²SCAN": 9.97, "PBEsol": 9.76, "RPBE": 9.61, "optB86b-vdW": 9.67}, {"member": "W₂C (C site)", "r²SCAN": 6.0, "PBEsol": 6.12, "RPBE": 5.99, "optB86b-vdW": 5.82}]}, {"quantity": "the migration barrier of the guest and a vacancy as a pair, along the easiest direction, in eV", "methods_and_checks": [{"for": ["TiC (C site)", "Ti₃SiC₂ (Si site)", "ZrC (C site)", "NbC (C site)", "hexagonal MoC (C site)", "HfC (C site)", "TaC (C site)", "WC (C site)"], "about": "Calculated in the DFT code at 0 K, at r²SCAN's structures, which began from a learned potential's search. The other methods are single points. In compounds, activation energies were on average 51% off the measured ones, and 9 of 10 were too high. That misses our mark for the values."}, {"for": ["VC (C site)"], "about": "The other methods are single points. In compounds, activation energies were on average 51% off the measured ones, and 9 of 10 were too high. That misses our mark for the values."}], "members": [{"member": "TiC (C site)", "r²SCAN": 3.2, "PBEsol": 3.03, "RPBE": 2.87, "optB86b-vdW": 3.12}, {"member": "Ti₃SiC₂ (Si site)", "r²SCAN": 0.52, "PBEsol": 0.66, "RPBE": 0.57, "optB86b-vdW": 0.59}, {"member": "VC (C site)"}, {"member": "ZrC (C site)", "note": "Its own record lists a doubt.", "r²SCAN": 3.56, "PBEsol": 3.38, "RPBE": 3.25, "optB86b-vdW": 3.49}, {"member": "NbC (C site)", "note": "Its own record lists a doubt.", "r²SCAN": 3.38, "PBEsol": 3.3, "RPBE": 3.12, "optB86b-vdW": 3.33}, {"member": "hexagonal MoC (C site)", "note": "A host atom's hop limits the path, and atoms can take wrong sites well under its top. Cycles with two host atoms on wrong sites weren't tried, so the barrier is an upper bound. Its own record lists a doubt.", "r²SCAN": 3.26, "PBEsol": 3.0, "RPBE": 2.85, "optB86b-vdW": 3.03}, {"member": "HfC (C site)", "r²SCAN": 4.05, "PBEsol": 3.79, "RPBE": 3.68, "optB86b-vdW": 3.9}, {"member": "TaC (C site)", "r²SCAN": 3.55, "PBEsol": 3.52, "RPBE": 3.3, "optB86b-vdW": 3.52}, {"member": "WC (C site)", "note": "A host atom's hop limits the path, and atoms can take wrong sites well under its top. Cycles with two host atoms on wrong sites weren't tried, so the barrier is an upper bound. Its own record lists a doubt.", "r²SCAN": 4.15, "PBEsol": 3.85, "RPBE": 3.77, "optB86b-vdW": 3.9}]}, {"quantity": "the activation energy at a fixed concentration of vacancies, in eV", "methods_and_checks": [{"for": ["TiC (C site)", "Ti₃SiC₂ (Si site)", "ZrC (C site)", "NbC (C site)", "hexagonal MoC (C site)", "HfC (C site)", "TaC (C site)", "WC (C site)"], "about": "Calculated in the DFT code at 0 K, at r²SCAN's structures, which began from a learned potential's search. The other methods are single points. In compounds, activation energies were on average 51% off the measured ones, and 9 of 10 were too high. That misses our mark for the values."}, {"for": ["VC (C site)"], "about": "The other methods are single points. In compounds, activation energies were on average 51% off the measured ones, and 9 of 10 were too high. That misses our mark for the values."}], "members": [{"member": "TiC (C site)", "r²SCAN": 3.09, "PBEsol": 2.92, "RPBE": 2.76, "optB86b-vdW": 3.01}, {"member": "Ti₃SiC₂ (Si site)", "r²SCAN": 0.55, "PBEsol": 0.66, "RPBE": 0.58, "optB86b-vdW": 0.62}, {"member": "VC (C site)"}, {"member": "ZrC (C site)", "note": "Its own record lists a doubt.", "r²SCAN": 3.42, "PBEsol": 3.22, "RPBE": 3.11, "optB86b-vdW": 3.35}, {"member": "NbC (C site)", "note": "Its own record lists a doubt.", "r²SCAN": 3.38, "PBEsol": 3.29, "RPBE": 3.1, "optB86b-vdW": 3.32}, {"member": "hexagonal MoC (C site)", "note": "A host atom's hop limits the path, and atoms can take wrong sites well under its top. Cycles with two host atoms on wrong sites weren't tried, so the barrier is an upper bound. Its own record lists a doubt.", "r²SCAN": 2.39, "PBEsol": 2.18, "RPBE": 2.05, "optB86b-vdW": 2.19}, {"member": "HfC (C site)", "r²SCAN": 3.9, "PBEsol": 3.62, "RPBE": 3.51, "optB86b-vdW": 3.74}, {"member": "TaC (C site)", "r²SCAN": 3.43, "PBEsol": 3.4, "RPBE": 3.16, "optB86b-vdW": 3.39}, {"member": "WC (C site)", "note": "A host atom's hop limits the path, and atoms can take wrong sites well under its top. Cycles with two host atoms on wrong sites weren't tried, so the barrier is an upper bound. Its own record lists a doubt.", "r²SCAN": 3.3, "PBEsol": 3.01, "RPBE": 2.96, "optB86b-vdW": 3.03}]}, {"quantity": "the binding energy of the lowest pair of the guest and a vacancy, positive where they attract, in eV", "methods_and_checks": [{"for": ["TiC (C site)", "Ti₃SiC₂ (Si site)", "ZrC (C site)", "NbC (C site)", "hexagonal MoC (C site)", "HfC (C site)", "TaC (C site)", "WC (C site)"], "about": "Calculated in the DFT code at 0 K, at r²SCAN's structures, which began from a learned potential's search. The other methods are single points. In compounds, activation energies were on average 51% off the measured ones, and 9 of 10 were too high. That misses our mark for the values."}, {"for": ["VC (C site)"], "about": "The other methods are single points. In compounds, activation energies were on average 51% off the measured ones, and 9 of 10 were too high. That misses our mark for the values."}], "members": [{"member": "TiC (C site)", "r²SCAN": 0.12, "PBEsol": 0.11, "RPBE": 0.11, "optB86b-vdW": 0.11}, {"member": "Ti₃SiC₂ (Si site)", "r²SCAN": -0.02, "PBEsol": 0.0, "RPBE": -0.01, "optB86b-vdW": -0.02}, {"member": "VC (C site)"}, {"member": "ZrC (C site)", "note": "Its own record lists a doubt.", "r²SCAN": 0.13, "PBEsol": 0.16, "RPBE": 0.14, "optB86b-vdW": 0.14}, {"member": "NbC (C site)", "note": "Its own record lists a doubt.", "r²SCAN": 0.0, "PBEsol": 0.01, "RPBE": 0.02, "optB86b-vdW": 0.01}, {"member": "hexagonal MoC (C site)", "note": "A host atom's hop limits the path, and atoms can take wrong sites well under its top. Cycles with two host atoms on wrong sites weren't tried, so the barrier is an upper bound. Its own record lists a doubt.", "r²SCAN": 0.87, "PBEsol": 0.83, "RPBE": 0.8, "optB86b-vdW": 0.84}, {"member": "HfC (C site)", "r²SCAN": 0.15, "PBEsol": 0.16, "RPBE": 0.16, "optB86b-vdW": 0.16}, {"member": "TaC (C site)", "r²SCAN": 0.12, "PBEsol": 0.12, "RPBE": 0.14, "optB86b-vdW": 0.12}, {"member": "WC (C site)", "note": "A host atom's hop limits the path, and atoms can take wrong sites well under its top. Cycles with two host atoms on wrong sites weren't tried, so the barrier is an upper bound. Its own record lists a doubt.", "r²SCAN": 0.85, "PBEsol": 0.84, "RPBE": 0.8, "optB86b-vdW": 0.87}]}]}